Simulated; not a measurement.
{"formula": "MgPd8Pt2", "space_group": "C2/m", "property": "magnetic ground state among collinear orders", "method": {"name": "r²SCAN", "program": "dft", "known_error": "On metals with no moment on V to Ni or in an f shell in our tests, it told rightly whether a magnet has a net moment or is an antiferromagnet in 4 of 7, gave moments to 7 of 18 that have no magnetic order, and made weak magnets' moments several times too large. Its competing phases and elements may have used any of our builds. Put on one zero, their energies agreed within 0.13 meV per atom in nine of ten, but about one magnetic run in fifty ended in another state."}, "notes": ["The moments are spins alone, and a site's is that within a sphere whose radius is about 0.4 of its atom's shortest bond.", "A label such as Pd1 counts that element's sites, in the structure's order.", "The values with spin–orbit coupling rest on a further run, with no atom moved and the spins started along c. All the others leave it out."], "caution": "Some of these results are doubtful; see the notes after them.", "values": {"magnetic_order": "ferromagnetic", "kind_of_order_is_decided_in_this_method": false, "net_moment_μB_per_formula_unit": 1.28, "magnetisation_T": 0.09, "site_moments_μB": {"Pd1": 0.16, "Pd2": 0.11, "Pd3": 0.12, "Pd4": 0.13, "Pt": 0.16}, "spin_polarisation_at_fermi_level_percent": -19, "with_spin_orbit": {"net_spin_moment_μB_per_formula_unit": 0.0}, "without_it_on_the_same_k_points": {"net_spin_moment_μB_per_formula_unit": 1.0}, "list_of_orders": [{"order": "parallel spins (0.1 μB on Pd and 0.1 μB on Pt)", "energy_meV_per_magnetic_atom": 0}, {"order": "no moments", "energy_meV_per_magnetic_atom": 0.3}]}, "structure": {"cell": {"a": 14.131, "b": 3.926, "c": 6.167, "beta": 105}, "sites": [["Mg", "2a", 0, 0, 0], ["Pd", "4i", 0.0904, 0, 0.4507], ["Pd", "4i", 0.1819, 0, 0.9093], ["Pd", "4i", 0.3646, 0, 0.8205], ["Pd", "4i", 0.455, 0, 0.2718], ["Pt", "4i", 0.2746, 0, 0.3671]], "relaxed_in": "r²SCAN", "starting_structure": "a calculated one from the Alexandria database"}, "ground_state": {"method": "r²SCAN", "program": "dft", "energy_above_hull_meV_per_atom": 25}, "notes_on_the_results": {"notes": ["By their coarse meshes of k-points, the list's energies can be several meV off.", "The polarisation is averaged over about 0.1 eV, and is negative since it favours the minority spin.", "The magnetic order is undecided, since the lowest states are too close to rank with confidence. One of them has no moments, and the values are for another. DFT often gives a metal weak moments that the real one lacks, so this one's may not be real.", "This is the lowest state found from ten collinear starts. The list's distances and energies, per Pd or Pt atom, are from rougher runs with fewer k-points, on the structure relaxed from parallel spins. With the full k-points, and relaxed only where that promised a gain, the best other state lies 0.6 meV per Pd or Pt atom higher.", "Its states at the Fermi level have no value with spin–orbit coupling, since the ground state and the further runs with it and without it don't all have the same net moment, which may or may not be the coupling's doing.", "The moments vanish in a run with spin–orbit coupling, so the magnetic order that is given may exist only without it."]}}